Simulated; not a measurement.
{"formula": "LiTl2AgTe2", "space_group": "Ibam", "property": "relaxed structure and formation energy", "method": {"name": "r²SCAN+rVV10", "program": "our DFT code"}, "notes": ["A learned potential took the relaxation's first steps, and DFT finished it. No distortion of lower symmetry was looked for, except any that an order of spins or orbitals brings, so the crystal may be unstable against one.", "The values with spin–orbit coupling rest on a further run, with no atom moved. All the others leave it out. In our tests on six compounds, our DFT code and VASP differed by 0.01 eV per atom on average in the coupling's effect on the formation energy.", "The hull is built from a list of measured and predicted phases of these elements, in the same method. Most of those were relaxed by a learned potential and then loosely by DFT, which in a few left the potential's cell as it was.", "In our tests the cohesive energies of 22 transition metals missed by 0.4 eV per atom on average, and a compound carries its elements' errors in proportion.", "Without spin–orbit coupling, which lowers free atoms of Tl, Pb, Bi and Po, the cohesive energy is too high.", "The formation energy is relative to bcc Li, hcp Tl, fcc Ag and trigonal Te.", "Our list of phases has no other structure of this formula, so none was compared.", "r²SCAN+rVV10 puts Cu's and Ag's filled d levels too high, so such a compound's gap is typically 0.6 to 1.1 eV too narrow, and can close.", "With spin–orbit coupling a gap in r²SCAN+rVV10 is usually too narrow, so it needn't be nearer the real one than the gap without."], "structure": {"cell": {"a": 6.598, "b": 15.728, "c": 6.585}, "sites": [["Li", "4a", 0, 0, 0.25], ["Tl", "8j", 0.2333, 0.3289, 0], ["Ag", "4b", 0.5, 0, 0.25], ["Te", "8j", 0.2386, 0.1047, 0]], "relaxed_in": "r²SCAN+rVV10", "before_relaxation": {"source": "a calculated one from the Alexandria database", "space_group": "Ibam", "cell": {"a": 6.685, "b": 15.845, "c": 6.697}, "sites": [["Li", "4a", 0, 0, 0.25], ["Tl", "8j", 0.2359, 0.3314, 0], ["Ag", "4b", 0.5, 0, 0.25], ["Te", "8j", 0.2393, 0.1046, 0]]}}, "values": {"formation_energy_eV_per_atom": -0.481, "energy_above_hull_meV_per_atom": 21, "cohesive_energy_eV_per_atom": 2.9, "band_gap_eV": 0.92, "gap_is_direct": false, "least_direct_gap_eV": 0.99, "density_g_per_cm3": 7.57, "volume_Å3_per_atom": 28.47, "magnetic_order": "none", "formation_energy_with_spin_orbit_eV_per_atom": -0.439, "band_gap_with_spin_orbit_eV": 0.76, "least_direct_gap_with_spin_orbit_eV": 0.86, "dimensions_of_bonding": 3, "is_polar": false, "nearest_neighbours_Å": {"Li–Te": 2.81, "Ag–Te": 2.9, "Tl–Te": 3.43}, "neighbours": {"Li": "4 Te at 2.81 Å, 2 Li at 3.29 Å, 2 Ag at 3.30 Å and 4 Tl at 3.61 Å [LiTe₄ tetrahedron]", "Tl": "5 Te at 3.43 to 3.53 Å, 2 Ag at 3.51 Å and 2 Li at 3.61 Å", "Ag": "4 Te at 2.90 Å, 2 Ag at 3.29 Å, 2 Li at 3.30 Å and 4 Tl at 3.51 Å [AgTe₄ tetrahedron]", "Te": "2 Li at 2.81 Å, 2 Ag at 2.90 Å and 5 Tl at 3.43 to 3.53 Å"}, "lowest_mixture_of_other_formulas": [{"formula": "Tl3AgTe2", "space_group": "P2_1/c", "share_of_atoms": 0.5, "formation_energy_eV_per_atom": -0.293, "structure_is_from": "the Materials Project"}, {"formula": "Li2Te", "space_group": "Fm-3m", "share_of_atoms": 0.25, "formation_energy_eV_per_atom": -1.178, "structure_is_from": "the Materials Project"}, {"formula": "TlAgTe", "space_group": "Pnma", "share_of_atoms": 0.25, "formation_energy_eV_per_atom": -0.243, "structure_is_from": "the Materials Project"}], "energy_above_that_mixture_meV_per_atom": 21}, "notes_on_the_results": {"notes": ["Through its 4 Te, Li shares edges with 2 Li, 4 Tl and 2 Ag, and corners with 12 Tl and 4 Ag. Through its 5 Te, Tl shares edges with 2 Li, 8 Tl and 2 Ag, and corners with 6 Li, 4 Tl (Tl–Te–Tl 144 to 145°) and 6 Ag. Through its 4 Te, Ag shares edges with 2 Li, 4 Tl and 2 Ag, and corners with 4 Li and 12 Tl.", "No moments survive from a start with parallel spins.", "The band gap is indirect, from a point near k = (0.38, 0, 0.4) to a point near k = (0.34, 0, 0.01). The least direct gap lies at a point near k = (0, 0, 0.33). Here k is in the reciprocal axes of the conventional cell."], "on_the_method": {"known_error": "On compounds with a large volume per atom in our tests, it missed measured formation enthalpies by 0.06 eV per atom and volumes by 1.7% on average. Its competing phases and elements may have used any of our builds. Put on one zero, their energies agreed within 0.13 meV per atom in nine of ten, but about one magnetic run in fifty ended in another state."}}, "run_times": {"relaxation_and_ground_state": ["The learned potential PET-MAD, first guess at the structure, which DFT may not use (12 atoms): 11 s on 4 vCPUs (AMD EPYC).", "Our DFT code, r²SCAN+rVV10 single point, 2 runs (12 atoms, 32 k-points): 11 s (spin-polarised) and 25 s on 4 vCPUs.", "Our DFT code, r²SCAN+rVV10 relaxation, 2 runs (12 atoms): 7 s (120 k-points, 2 steps) and 20 s (32 k-points, 8 steps) on 16 vCPUs.", "Our DFT code, r²SCAN+rVV10 single point with band energies, 3 runs (12 atoms, 64 k-points): from 5 s (bands at 30 k-points) to 9 s (bands at 87 k-points) on 16 vCPUs (AMD EPYC), summing to 23 s.", "Our DFT code, r²SCAN+rVV10+SOC single point with band energies, 2 runs (12 atoms, 32 k-points): 15 s (with a search for the band edges over many further k-points) and 19 s (bands at 12 k-points) on 16 vCPUs.", "Together these used 26 vCPU-minutes."]}}